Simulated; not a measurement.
{"formula": "BaMgMnTe3", "space_group": "Cmcm", "property": "effective masses", "method": {"name": "r²SCAN+rVV10 without spin–orbit coupling or phonons, as the bare bands' conductivity masses, averaged over each edge's carriers at 300 K", "program": "The DFT code and BoltzTraP2 26.3.1", "known_error": "We have no test on magnets, whose masses depend strongly on the functional."}, "notes": ["A carrier's mass is the harmonic mean over directions.", "The distance to the next band is the least at one k-point, among the states within 0.1 eV of the edge.", "The masses are averaged over magnetic domains.", "Spin–orbit coupling on its heavy atoms can change the masses markedly.", "The moments are held in their order, which a real crystal may have lost at 300 K. Another order, even of nearly the same energy, can halve or double a heavy mass.", "The remaining notes are on the crystal's structure and ground state.", "Without a U, the gap in r²SCAN+rVV10 of a compound with moments on an open d shell can be several times too narrow.", "With spin–orbit coupling a gap in r²SCAN+rVV10 is usually too narrow, so it needn't be nearer the real one than the gap without.", "r²SCAN+rVV10 can choose the wrong magnetic order, or give one to a crystal that really has none."], "caution": "The crystal's structure or ground state is in some doubt; see the notes after the results.", "values": {"electron_mass_mₑ": 0.57, "electron_masses_by_direction_mₑ": {"along a": 0.39, "along b": 0.73, "along c": 0.77}, "electron_density_of_states_mass_mₑ": 0.58, "effective_density_of_conduction_states_at_300_K_per_cm3": 1.1e+19, "distance_to_the_next_conduction_band_of_its_spin_eV": 0.28, "hole_mass_mₑ": 1.3, "hole_masses_by_direction_mₑ": {"along c": 0.93, "along b": 1.4, "along a": 1.9}, "hole_density_of_states_mass_mₑ": 1.5, "effective_density_of_valence_states_at_300_K_per_cm3": 4.8e+19, "distance_to_the_next_valence_band_of_its_spin_eV": 0.0}, "structure": {"cell": {"a": 4.47, "b": 14.937, "c": 11.098}, "sites": [["Ba", "4c", 0, 0.2454, 0.25], ["Mg", "4a", 0, 0, 0], ["Mn", "4c", 0, 0.5301, 0.25], ["Te", "4c", 0, 0.9273, 0.25], ["Te", "8f", 0, 0.3665, 0.5525]], "relaxed_in": "r²SCAN+rVV10", "starting_structure": "a calculated one from the Open Quantum Materials Database"}, "ground_state": {"method": "r²SCAN+rVV10", "program": "dft", "energy_above_hull_meV_per_atom": 23, "magnetic_order": "antiferromagnetic"}, "notes_on_the_results": {"notes": ["The magnetic cell is twice as large as the crystal's primitive cell. That folds the bands, so the next band can be the same one, brought from another wavevector.", "The remaining notes are on the crystal's structure and ground state.", "The ground state's band edges weren't searched for again with spin–orbit coupling, so its gap with that may be too wide."]}, "run_times": {"this_property": ["r²SCAN+rVV10 single point with band energies, 6 runs (24 atoms, 60 k-points, spin-polarised): from 47 s (bands at 26 k-points) to 3.6 min (bands at 320 k-points) on 16 vCPUs (AMD EPYC), summing to 16 min.", "BoltzTraP2, band interpolation and Boltzmann transport (24 atoms, 16 bands, 688 irreducible k-points): 19 s on 4 vCPUs (AMD EPYC).", "Together these used 4.4 vCPU-hours."]}}